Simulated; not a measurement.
{"formula": "ScF3", "space_group": "P6/mmm", "property": "lattice thermal conductivity", "of": {"temperature_K": 600}, "method": {"name": "the phonons' Boltzmann equation by relaxation times, with three-phonon and isotope scattering, and wave-like tunnelling between branches, on forces from r²SCAN", "program": "The DFT code and phono3py 4.13, with our own scripts for the force constants", "known_error": "In our tests near 300 K, some in PBEsol, crystals that were too anharmonic for this method or had imaginary modes came out at 0.3 to 4 times the measured value."}, "notes": ["An element's sites are numbered in the order in which the structure lists them.", "The remaining notes are on the crystal's structure and ground state.", "A real form can lie above another if it is made at high pressure or temperature. DFT can also misrank two forms, as r²SCAN puts rutile above anatase, and hcp Co above bcc.", "The gap of a halide in r²SCAN is typically 25 to 35% too narrow, by our tests."], "caution": "Some of these results are doubtful; see the notes after them.", "values": {"conductivity_W_per_m_K": null}, "structure": {"cell": {"a": 7.832, "c": 4.031}, "sites": [["Sc", "3f", 0.5, 0, 0], ["F", "3g", 0.5, 0, 0.5], ["F", "6l", 0.2141, 0.4282, 0]], "relaxed_in": "r²SCAN", "starting_structure": "a measured one from the Crystallography Open Database"}, "ground_state": {"method": "r²SCAN", "program": "dft", "energy_above_hull_meV_per_atom": 9, "magnetic_order": "none"}, "notes_on_the_results": {"notes": ["The conductivity isn't settled, since the fitted force constants give imaginary phonons, among them one of 5i cm⁻¹ at A (in the Brillouin zone of P6/mmm), with 100% of its kinetic energy on F (51% on F1 and 49% on F2), which may be the fit's error or a real instability.", "With the imaginary modes simply left out, phono3py gives 2.2 W/(m K) at 600 K, as a mean over directions, with principal values from 2.0 to 2.6. That is by relaxation times and tunnelling, and without four-phonon scattering. It may be far off, and counts as no value. In our test in DFT, five real crystals with modes of up to 110i cm⁻¹ came out at 0.3 to 1.9 times their measured conductivities.", "In its harmonic spectrum, by frozen waves, a mode at Γ or on the zone's boundary is too soft, beside the calculation's noise, to be sure of its frequency or that it's real.", "The remaining notes are on the crystal's structure and ground state.", "The crystal lies 9 meV per atom above another structure of this formula, a measured one (COD 4127282) in space group Pm-3m."]}, "run_times": {"this_property": ["Drawing of randomly displaced supercells: 1 s on 4 vCPUs (AMD EPYC).", "r²SCAN single point, 24 runs: from 15 s (48 atoms, 4 k-points) to 29 s (36 atoms, 12 k-points) on 4 vCPUs (AMD EPYC), summing to 8.0 min.", "r²SCAN single point, 42 runs: from 6 s (48 atoms, 2×2×2 k-mesh) to 26 s (60 atoms, 12 k-points) on 16 vCPUs (AMD EPYC), summing to 8.1 min.", "r²SCAN DFPT permittivity and Born charges with their ground state (12 atoms, 54 k-points, further k-points of its own for the field's response): 25 s on 4 vCPUs (AMD EPYC).", "phono3py, harmonic phonons, after a fit of force constants to given forces (12 atoms, 735 q-points): 15 s on 16 vCPUs (AMD EPYC).", "phono3py, phonon Boltzmann transport by relaxation times with three-phonon scattering, after a fit of force constants to given forces (12 atoms, 735 q-points): 73 s on 16 vCPUs (AMD EPYC).", "Together these used 3.1 vCPU-hours."]}}